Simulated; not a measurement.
{"material": "amorphous SiO₂/largely crystalline HfO₂ with an oxide layer of 50% Eu and 50% Nb", "family": "dipole layers between amorphous silica and largely crystalline hafnia", "design": {"dopant": "Eu", "codopant": "Nb", "share": 50}, "added_cations_1e14_per_cm2": {"Eu": 3.63, "Nb": 3.63}, "method": "Learned potentials made this structure. NEP89 quenched the two films, and PET-MAD relaxed them, and then, with every mass set to 25 u, melted the middle of the stack at 5000 K, held it at 3200 K for 4.5 ps, cooled it to 1400 K in 9 ps and then to 100 K, and relaxed it. r²SCAN in VASP at 420 eV (PAW, Γ point, dipole correction) then relaxed it for up to 12 steps, towards 0.12 eV/Å. Atoms tagged 0 stayed where the potentials put them, and those tagged 2 moved as one body. A threshold shift is the vacuum step of a blank, which is the same stack with a layer of HfO₂, less this stack's. The learned potential is poor for open 4f shells, so it melted Y in place of Eu, and only the DFT relaxation tells the two apart. There Eu is trivalent, with its 4f electrons held in the core, so their levels are left out of the gap. Our DFT code has no PAW file of Eu, Gd or Yb with 4f in the core, so VASP calculated these cells. The undoped ones are our DFT code's.", "check_against_measurements": "This method missed its check: for six elements, differences between mean shifts were 0.32 V off, where 0.25 was allowed and predicting no change gives 0.44. That supports a large change's direction, and not its size. The other quantities are unchecked. No measured shift was compared for Eu. No measured shift was compared for Nb.", "limits": "There is no silicon channel, gate metal or fixed charge, and the layer was put at the interface by hand. The potentials have no explicit long-range electrostatics. PET-MAD's energies favour large dipoles more than r²SCAN's do, so it probably exaggerates differences between layers. The slab's free faces can set its gap. The melt's height is fixed by an assumed volume for each oxide, which the added thickness mostly repeats.", "note": "This is one small glass. Its step scatters from glass to glass by 0.6 to 1.2 V, depending on the layer, so only the mean of many is a prediction. A state's shares are of its weight inside VASP's PAW spheres, and another division would give other shares.", "zero_of_the_shifts": "The blank only adds HfO₂ to HfO₂, which should shift nothing, yet its vacuum step lies 0.26 ± 0.05 V from that of the stack with no layer, for an unknown cause. So the zero of these shifts is unsure by about that much, and those from the blank were mostly more negative than the measured ones. This layer's mean shift is negative from the blank and positive from the stack with no layer, so the calculation doesn't show which way it moves a threshold.", "threshold_shift_of_all_cells_V": {"mean": -0.213, "standard_error": 0.067, "cells": 127, "mean_from_the_stack_with_no_layer": 0.052}, "r2SCAN": {"vacuum_step_hafnia_less_silica_eV": -0.602, "slab_gap_eV": 3.177, "highest_filled_state_shares": {"O": 0.91, "Si": 0.0, "Hf": 0.05, "Nb": 0.01, "Eu": 0.03}, "lowest_empty_state_shares": {"O": 0.61, "Si": 0.39, "Hf": 0.0, "Nb": 0.0, "Eu": 0.0}, "threshold_shift_V": -1.397, "largest_force_left_eV_per_angstrom": 0.379, "dopants": {"Eu": {"effective_coordination_number": 5.57, "oxygen_bond_angstrom": 2.315, "share_of_its_oxygens_on_Si": 0.24, "share_of_its_oxygens_on_Hf": 0.57}, "Nb": {"effective_coordination_number": 4.43, "oxygen_bond_angstrom": 1.933, "share_of_its_oxygens_on_Si": 0.25, "share_of_its_oxygens_on_Hf": 0.55}}, "Si_O_Si_bridges": 44, "oxygens_on_one_Si": 8, "O_O_bonds": 0}, "HSE06_on_that_structure": {"slab_gap_eV": 4.165}, "structure_from_the_learned_potentials": {"cell_angstrom": [10.5, 10.5, 30.0], "elements": "O O O O Si O O Si O O O Si O O Si O O Si O O O O O O O O O O Si O Si O Si O O Si O Si O O O O Si O Si O O Si O O Si Si Si O O Si O O O O O Si Si O Si Si O Si Si Si O O O O O O O O O O O Hf Hf O Hf Hf O O O O O O O O O O O O O Hf O Hf O Hf O O O Hf O O O O Hf O O O O O Hf O Hf O Hf Hf Hf Hf Hf Hf Hf Hf O O O Hf Hf O O Hf O O O Hf O Hf Nb O O Nb O O O Nb O O O O O Eu Eu O Nb Eu O Eu O O O O", "tags": "101111010100111100110011010010011000100010010101010101110000000101001001112111112221212111222121222222121211122211112212112111112122122222221112111111111111111111111111", "positions_angstrom": [[1.291, 2.093, 9.918], [8.316, 8.392, 5.636], [1.52, 4.712, 10.759], [1.718, 1.39, 12.301], [1.6, 2.919, 11.342], [9.344, 5.422, 12.399], [6.318, 6.711, 5.457], [3.748, 4.071, 12.898], [1.421, 1.264, 5.711], [3.703, 8.029, 8.517], [6.534, 1.057, 6.136], [5.37, 5.598, 6.149], [3.625, 9.712, 10.483], [3.888, 5.754, 10.106], [8.507, 9.458, 11.689], [8.156, 3.085, 12.621], [9.181, 1.003, 5.778], [1.27, 0.757, 9.008], [7.179, 9.787, 12.592], [5.53, 7.554, 15.363], [0.269, 9.429, 5.912], [5.67, 9.144, 5.944], [9.215, 8.065, 12.099], [2.099, 7.438, 10.898], [2.613, 5.385, 7.752], [7.052, 6.664, 11.832], [7.86, 4.992, 8.314], [8.038, 2.604, 7.494], [2.556, 5.87, 11.133], [3.978, 0.631, 5.912], [2.709, 4.539, 6.368], [9.1, 6.372, 10.024], [2.082, 9.06, 10.965], [3.137, 3.019, 6.665], [5.168, 0.045, 8.21], [8.206, 8.943, 8.536], [1.232, 9.826, 9.777], [0.126, 0.5, 6.295], [1.202, 4.577, 5.776], [2.591, 0.856, 8.081], [0.273, 3.22, 12.29], [9.595, 8.329, 7.958], [6.825, 8.054, 6.219], [3.319, 5.687, 12.571], [2.78, 1.459, 6.58], [4.621, 9.733, 13.67], [8.992, 4.563, 5.974], [8.635, 6.628, 11.578], [10.44, 6.802, 5.984], [3.217, 3.184, 11.648], [10.389, 5.257, 6.456], [0.527, 0.321, 12.708], [3.793, 6.082, 8.593], [9.64, 0.124, 11.848], [9.25, 3.773, 10.258], [6.109, 0.057, 13.562], [3.939, 5.173, 5.48], [8.042, 10.459, 7.971], [7.034, 8.044, 7.848], [0.086, 0.824, 7.907], [4.993, 6.322, 7.55], [9.786, 8.22, 6.342], [7.77, 4.099, 6.964], [8.055, 9.196, 10.122], [9.235, 4.966, 9.183], [4.135, 9.471, 8.985], [6.305, 4.276, 6.306], [5.329, 0.082, 6.586], [9.357, 3.874, 11.91], [7.97, 1.132, 6.859], [10.423, 5.112, 8.091], [1.458, 9.456, 12.39], [3.106, 8.58, 16.321], [9.971, 3.556, 20.85], [5.785, 7.06, 24.488], [6.734, 7.334, 19.812], [4.848, 3.543, 20.793], [7.489, 4.904, 19.553], [4.605, 0.128, 20.93], [4.572, 0.147, 16.91], [8.548, 1.808, 22.726], [1.828, 8.805, 24.115], [4.414, 0.056, 23.015], [0.223, 0.769, 14.227], [9.661, 3.558, 23.015], [5.692, 5.532, 20.336], [5.826, 5.303, 22.532], [10.068, 5.229, 18.906], [0.877, 6.456, 16.633], [4.001, 8.733, 18.82], [8.227, 7.054, 24.541], [2.975, 0.056, 24.539], [3.299, 5.307, 22.727], [5.238, 2.289, 18.553], [0.534, 7.058, 24.487], [2.585, 1.737, 18.85], [5.785, 3.556, 24.49], [0.577, 8.804, 22.53], [2.976, 3.556, 24.543], [1.827, 5.306, 24.115], [8.226, 0.055, 24.539], [7.08, 8.805, 24.116], [4.428, 5.358, 18.812], [1.828, 1.804, 24.115], [9.849, 6.855, 20.914], [0.576, 5.307, 22.528], [6.74, 10.243, 19.567], [0.613, 8.7, 20.31], [1.768, 6.959, 20.037], [3.298, 1.807, 22.726], [8.55, 8.805, 22.726], [8.547, 5.307, 22.725], [8.574, 6.773, 19.246], [7.241, 4.904, 14.559], [2.104, 3.55, 20.595], [9.933, 0.145, 20.87], [8.226, 3.558, 24.542], [5.826, 1.798, 22.533], [5.332, 8.832, 20.252], [0.575, 1.797, 22.531], [3.565, 3.469, 19.093], [7.803, 2.02, 20.27], [7.078, 1.804, 24.117], [8.682, 0.234, 19.168], [2.697, 10.333, 17.954], [0.857, 5.191, 20.482], [1.044, 1.663, 20.378], [8.788, 3.376, 19.094], [4.413, 3.557, 23.019], [5.894, 1.61, 20.347], [2.976, 7.056, 24.54], [5.826, 8.804, 22.532], [10.246, 1.798, 18.849], [9.664, 0.057, 23.014], [7.078, 5.306, 24.117], [3.298, 8.806, 22.725], [0.535, 3.558, 24.484], [4.413, 7.058, 23.016], [5.786, 0.057, 24.488], [0.534, 0.056, 24.487], [7.881, 2.006, 15.232], [6.233, 1.486, 16.65], [8.776, 7.146, 17.315], [9.664, 7.057, 23.013], [10.149, 8.389, 16.822], [4.528, 7.059, 20.976], [1.688, 0.663, 16.51], [0.496, 4.669, 17.008], [10.26, 8.543, 15.129], [1.213, 8.738, 18.152], [5.881, 1.571, 13.192], [6.867, 3.163, 14.084], [2.008, 4.624, 18.214], [9.298, 8.725, 19.374], [0.937, 3.289, 15.849], [5.511, 2.898, 15.629], [3.091, 3.632, 14.258], [9.794, 1.584, 16.232], [2.193, 1.805, 14.676], [5.35, 4.204, 12.987], [4.677, 9.133, 15.513], [2.8, 6.991, 18.035], [6.412, 10.361, 15.209], [5.947, 6.236, 13.546], [1.833, 10.288, 20.078], [7.898, 1.721, 17.824], [9.299, 3.783, 17.116], [9.354, 10.138, 17.262]]}, "structure_after_r2SCAN": {"cell_angstrom": [10.5, 10.5, 30.0], "elements": "O O O O Si O O Si O O O Si O O Si O O Si O O O O O O O O O O Si O Si O Si O O Si O Si O O O O Si O Si O O Si O O Si Si Si O O Si O O O O O Si Si O Si Si O Si Si Si O O O O O O O O O O O Hf Hf O Hf Hf O O O O O O O O O O O O O Hf O Hf O Hf O O O Hf O O O O Hf O O O O O Hf O Hf O Hf Hf Hf Hf Hf Hf Hf Hf O O O Hf Hf O O Hf O O O Hf O Hf Nb O O Nb O O O Nb O O O O O Eu Eu O Nb Eu O Eu O O O O", "tags": "101111010100111100110011010010011000100010010101010101110000000101001001112111112221212111222121222222121211122211112212112111112122122222221112111111111111111111111111", "positions_angstrom": [[1.284, 2.098, 9.887], [8.316, 8.392, 5.636], [1.544, 4.658, 10.824], [1.872, 1.322, 12.214], [1.641, 2.851, 11.333], [9.344, 5.251, 12.402], [6.318, 6.711, 5.457], [3.785, 3.98, 12.867], [1.421, 1.264, 5.711], [3.678, 7.995, 8.501], [6.534, 1.057, 6.136], [5.37, 5.598, 6.149], [3.721, 9.625, 10.484], [3.927, 5.682, 10.088], [8.731, 9.353, 11.657], [8.133, 2.876, 12.526], [9.181, 1.003, 5.778], [1.27, 0.757, 9.008], [7.481, 9.689, 12.613], [5.832, 7.071, 15.662], [0.269, 9.429, 5.912], [5.67, 9.144, 5.944], [9.433, 7.952, 12.056], [2.155, 7.357, 10.838], [2.613, 5.385, 7.752], [7.178, 6.64, 11.896], [7.86, 4.992, 8.314], [8.038, 2.604, 7.494], [2.617, 5.803, 11.139], [3.978, 0.631, 5.912], [2.709, 4.539, 6.368], [9.156, 6.336, 10.047], [2.184, 8.98, 10.909], [3.137, 3.019, 6.665], [5.168, 0.045, 8.21], [8.206, 8.943, 8.536], [1.317, 9.804, 9.764], [0.126, 0.5, 6.295], [1.202, 4.577, 5.776], [2.591, 0.856, 8.081], [0.258, 3.056, 12.223], [9.595, 8.329, 7.958], [6.825, 8.054, 6.219], [3.413, 5.611, 12.564], [2.78, 1.459, 6.58], [5.057, 9.003, 13.647], [8.992, 4.563, 5.974], [8.75, 6.539, 11.615], [10.44, 6.802, 5.984], [3.27, 3.148, 11.581], [10.389, 5.257, 6.456], [0.744, 0.219, 12.649], [3.793, 6.082, 8.593], [9.86, 0.022, 11.792], [9.222, 3.727, 10.211], [6.284, -0.317, 13.576], [3.939, 5.173, 5.48], [8.042, 10.459, 7.971], [7.034, 8.044, 7.848], [0.086, 0.824, 7.907], [4.993, 6.322, 7.55], [9.786, 8.22, 6.342], [7.77, 4.099, 6.964], [8.158, 9.147, 10.126], [9.235, 4.966, 9.183], [4.206, 9.41, 8.981], [6.305, 4.276, 6.306], [5.329, 0.082, 6.586], [9.339, 3.711, 11.861], [7.97, 1.132, 6.859], [10.423, 5.112, 8.091], [1.669, 9.363, 12.373], [3.329, 8.179, 16.231], [10.32, 3.031, 20.708], [6.136, 6.541, 24.338], [7.049, 6.821, 19.664], [5.174, 3.03, 20.686], [7.819, 4.406, 19.457], [4.944, -0.385, 20.796], [4.866, -0.285, 16.959], [8.898, 1.29, 22.576], [2.178, 8.286, 23.965], [4.764, -0.462, 22.865], [0.537, 0.539, 14.196], [10.012, 3.04, 22.865], [6.034, 5.021, 20.21], [6.176, 4.784, 22.382], [10.357, 4.728, 18.813], [1.246, 6.021, 16.518], [4.339, 8.265, 18.706], [8.578, 6.536, 24.391], [3.326, -0.463, 24.389], [3.649, 4.788, 22.577], [5.538, 1.826, 18.476], [0.885, 6.539, 24.337], [2.871, 1.272, 18.773], [6.136, 3.037, 24.34], [0.928, 8.286, 22.38], [3.326, 3.037, 24.393], [2.178, 4.787, 23.965], [8.577, -0.463, 24.389], [7.43, 8.286, 23.966], [4.767, 4.811, 18.702], [2.178, 1.285, 23.965], [10.173, 6.354, 20.777], [0.926, 4.788, 22.378], [7.062, 9.743, 19.448], [0.918, 8.209, 20.173], [2.079, 6.474, 19.929], [3.649, 1.289, 22.576], [8.9, 8.287, 22.576], [8.898, 4.788, 22.575], [8.889, 6.279, 19.134], [7.282, 4.562, 14.613], [2.432, 3.057, 20.537], [10.247, -0.363, 20.729], [8.577, 3.039, 24.392], [6.176, 1.279, 22.383], [5.678, 8.324, 20.127], [0.926, 1.278, 22.381], [3.855, 2.987, 19.037], [8.122, 1.512, 20.15], [7.429, 1.286, 23.967], [8.987, -0.266, 19.042], [2.968, 9.874, 17.914], [1.195, 4.696, 20.343], [1.327, 1.198, 20.255], [9.081, 2.874, 18.994], [4.763, 3.039, 22.869], [6.222, 1.102, 20.239], [3.326, 6.537, 24.39], [6.177, 8.285, 22.382], [10.533, 1.311, 18.718], [10.014, -0.462, 22.864], [7.429, 4.787, 23.967], [3.649, 8.287, 22.575], [0.886, 3.039, 24.334], [4.764, 6.539, 22.866], [6.136, -0.462, 24.338], [0.885, -0.462, 24.337], [7.965, 1.73, 15.163], [6.424, 1.121, 16.636], [9.123, 6.606, 17.198], [10.014, 6.538, 22.863], [10.465, 7.905, 16.7], [4.871, 6.549, 20.833], [2.049, 0.207, 16.437], [0.753, 4.246, 16.943], [10.524, 8.092, 14.977], [1.521, 8.277, 18.078], [5.749, 1.152, 13.252], [6.875, 2.845, 14.055], [2.266, 4.176, 18.228], [9.602, 8.22, 19.246], [1.304, 2.791, 15.918], [5.48, 2.424, 15.591], [3.096, 3.539, 14.212], [10.046, 1.167, 16.146], [2.691, 1.468, 14.665], [5.391, 3.996, 12.969], [5.002, 8.686, 15.619], [3.188, 6.476, 17.914], [6.641, 10.032, 15.207], [6.058, 6.044, 13.593], [2.134, 9.818, 19.992], [8.16, 1.242, 17.717], [9.528, 3.348, 17.005], [9.633, 9.657, 17.149]]}, "run_times": ["melt and quench of 2 cells with the learned potential PET-MAD, 64 runs (168 atoms): 2,501 to 6,194 s each on 4 vCPUs (AMD EPYC, Intel Xeon).", "r²SCAN relaxation in VASP, 128 runs (168 atoms): 1,434 to 18,487 s each on 16 vCPUs (AMD EPYC, Intel Xeon).", "HSE06 single point in VASP, 4 runs (168 atoms): 1,682 to 2,807 s each on 16 vCPUs (AMD EPYC, Intel Xeon)."]}